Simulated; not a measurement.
{"formula": "RuGe2", "space_group": "C2/m", "property": "Mössbauer parameters", "of": {"nucleus": "99Ru"}, "method": {"name": "r²SCAN", "program": "dft", "known_error": "In our tests its isomer shifts missed 11 measured ones by 0.06 mm/s on average, of a range of 1.9."}, "notes": ["The parameters are for atoms at rest. Velocities are for the γ ray of 89.4 keV. The coupling is eQVzz, for the excited level's tabulated quadrupole moment Q of +231 mb (Stone, IAEA, INDC(NDS)-0833, 2021).", "The isomer shift is against Ru metal, from the density at the nucleus by a straight line that is fitted to the measured shifts of 11 sites. Four of those are complex ions, which we calculated in salts of our own choice. We haven't compared this nucleus's calculated couplings with measured ones.", "Where the asymmetry is near 1, the signs and Vzz's axis say little."], "caution": "The crystal's structure or ground state is in some doubt; see the notes after the results.", "structure": {"cell": {"a": 8.999, "b": 3.091, "c": 7.681, "beta": 119.05}, "sites": [["Ru", "4i", 0.1529, 0, 0.2001], ["Ge", "4i", 0.1462, 0, 0.5361], ["Ge", "4i", 0.3974, 0, 0.1064]], "relaxed_in": "r²SCAN", "starting_structure": "a calculated one, made by putting other elements into a structure from the Materials Project or the Crystallography Open Database and relaxing it with the learned potential PET-OMat"}, "values": {"sites": {"Ru": {"isomer_shift_mm_per_s": -0.46, "quadrupole_coupling_mm_per_s": 0.65, "Vzz_1e21_V_per_m2": 8.45, "asymmetry": 0.91, "Vzz_axis": "along b"}}}, "ground_state": {"method": "r²SCAN", "program": "dft", "energy_above_hull_meV_per_atom": 46, "magnetic_order": "none"}, "notes_on_the_results": {"notes": ["By Löwdin's projections, Ru's d orbitals hold 7.44 electrons, and dxy + dx²−y² − (dxz + dyz)/2 − dz² is +0.11, with z along the axis of Vzz. These counts move charge from anions to cations, so they compare only between sites with like neighbours, and to about 0.03 electron. A positive imbalance makes Vzz more positive, but uneven p orbitals, which aren't counted, often outweigh it.", "The remaining notes are on the crystal's structure and ground state.", "The ground state's bands, in r²SCAN, touch or overlap only slightly, and that functional can close a real gap."]}, "run_times": {"this_property": ["r²SCAN single point with electric field gradients, 2 runs (6 atoms): 13 s (2,112 k-points) and 23 s (4,320 k-points) on 16 vCPUs (AMD EPYC).", "r²SCAN single point (6 atoms, 1,080 k-points): 32 s on 4 vCPUs (AMD EPYC).", "Together these used 12 vCPU-minutes."]}}